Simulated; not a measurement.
{"formula": "Rb2CaNpO4", "space_group": "P2/m", "property": "Mössbauer parameters", "of": {"nucleus": "237Np"}, "method": {"name": "r²SCAN", "program": "dft", "known_error": "In our tests its isomer shifts missed 6 measured ones by 6 mm/s on average, of a range of 92."}, "notes": ["The parameters are for atoms at rest. They are calculated with harder PAW data than usual. Velocities are for the γ ray of 59.54 keV. They are calculated without the U, on the structure and in the magnetic order that r²SCAN+U gave. The coupling is eQVzz, for the ground level's tabulated quadrupole moment Q of +3886 mb (Stone, IAEA, INDC(NDS)-0833, 2021).", "The isomer shift is against NpAl₂, from the density at the nucleus by a straight line that is fitted to the measured shifts of 6 sites. So few sites, of which only one is in a metal, make the known error itself unsure. The one of Np(VI) was missed by 16 mm/s when it was left out of the fit. We haven't compared this nucleus's calculated couplings with measured ones.", "Spin–orbit coupling is left out, which can move the gradients at and beside Np. In our tests it moved some heavy elements' by next to nothing, and Bi's in Bi₂Se₃ by over half.", "The gradients are those of the magnetic state, whose order, uneven filling of the orbitals or slight distortion can give a site a gradient or an asymmetry that the structure's symmetry forbids.", "The remaining notes are on the crystal's structure and ground state.", "The ground state's moments on neptunium are the spins alone, without the orbital moments that spin–orbit coupling brings. The real moments on neptunium, and their order, may be quite different, or they may vanish.", "With spin–orbit coupling a gap in r²SCAN+U is usually too narrow, so it needn't be nearer the real one than the gap without.", "r²SCAN+U can choose the wrong magnetic order, or give one to a crystal that really has none."], "caution": "The crystal's structure or ground state is in some doubt; see the notes after the results.", "structure": {"cell": {"a": 6.079, "b": 3.573, "c": 6.804, "beta": 107.28}, "sites": [["Rb", "1a", 0, 0, 0], ["Rb", "1e", 0.5, 0.5, 0], ["Ca", "1f", 0, 0.5, 0.5], ["Np", "1g", 0.5, 0, 0.5], ["O", "2m", 0.2488, 0, 0.6754], ["O", "2n", 0.2858, 0.5, 0.3192]], "relaxed_in": "r²SCAN+U (U = 1 eV on Np)", "starting_structure": "a calculated one from the Alexandria database"}, "values": {"sites": {"Np": {"isomer_shift_mm_per_s": -7, "quadrupole_coupling_mm_per_s": null}}}, "ground_state": {"method": "r²SCAN+U", "program": "dft", "energy_above_hull_meV_per_atom": 0, "magnetic_order": "ferromagnetic", "kind_of_order_is_decided_in_this_method": false}, "notes_on_the_results": {"notes": ["At Np the calculation gives a quadrupole coupling eQVzz of +86.45 mm/s, from Vzz = +44.2 at 70° to its shortest bond (to O) and η = 0.08, with Vzz in 10²¹ V/m².", "No quadrupole coupling is given as a value, since the f shell may be partly filled, and this calculation can't be relied on for which of its orbitals are filled.", "No hyperfine field is given, since at Np it usually comes mostly from the 5f electrons' orbital moment, which needs spin–orbit coupling.", "The remaining notes are on the crystal's structure and ground state.", "The magnetic order is undecided, since the lowest states are too close to rank with confidence.", "The gap depends on the order: in r²SCAN+U and on the same k-points, another state, with opposed spins and no net moment, has a gap that is 0.07 eV wider.", "The electrons with a U may settle in several states, and this is the lowest that a search found in this cell."]}, "run_times": {"this_property": ["r²SCAN single point (8 atoms, 72 k-points, spin-polarised): 41 s on 4 vCPUs (Intel Xeon).", "r²SCAN single point (8 atoms, 270 k-points, spin-polarised): 24 s on 16 vCPUs (Intel Xeon).", "r²SCAN single point with electric field gradients (8 atoms, 270 k-points, spin-polarised, 800 eV cutoff): 49 s on 16 vCPUs (Intel Xeon).", "Together these used 22 vCPU-minutes."]}}